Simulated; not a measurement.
{"material": "amorphous Ge₃₉Se₄₀Te₂₁", "nominal_atomic_percent": {"Ge": 39.0, "Se": 40.0, "Te": 21.0}, "how_its_cells_were_made": "A learned potential (a NEP) cooled 6 melts of about 100 atoms (starting temperature 1200 K) at 0.7 K/ps, under 0.3 GPa, and another, PET-MAD, annealed them. VASP, in r²SCAN+rVV10 without spin, then relaxed each glass's atoms and volume at 0 K. The melts were cooled under a load, which was chosen to bring six trial glasses near their measured densities. So fast a quench leaves more disorder than a real glass has, and the composition may really crystallise or unmix.", "cells": 6, "density": {"method": "The volume that VASP's r²SCAN+rVV10 gave after the learned potential's quench.", "known_error": "It was about 4% under the measured density in 32 chalcogenide glasses and films.", "g_per_cm3": 4.76}, "thermal_conductivity": {"method": "Calculated by the harmonic theory of Allen and Feldman, in r²SCAN+rVV10 without spin, by our plane-wave PAW DFT code. That relaxed each cell's atoms again at its volume, to 0.003 eV/Å, and found its force constants by perturbation theory, at 300 eV and Γ. They were interpolated to 4×4×4 wavevectors, with the long-ranged forces of the Born charges. Those forces are left out in cells 4 and 5, where the filled and empty levels at that k-point, which may be a defect's, lie within 0.5 eV, and the levels there are smeared by 0.05 eV. A mode's diffusivity sums its couplings to the others by the heat flux, and we gave that sum's delta function a Gaussian's standard deviation of 0.37 to 0.38 meV, which is four spacings of the lower half of the modes. The modes have Bose–Einstein statistics, and the structure is frozen at every temperature. Anharmonicity, the long free paths of sound waves, any electrons' heat and a film's interfaces are left out.", "known_error": "It usually reads low, and it failed its check on changes. For about 35 chalcogenide glasses and films at room temperature, it gave a median of about 0.75 of the measured value, and 0.6 to 1.15 for eight in ten. Most bulk selenides read about 0.7, as did Ge₂Sb₂Te₅, the best-measured film, while one laboratory's films and two Te-rich glasses mostly read high. It followed the changes among bulk Ge–Ga–Se glasses, but among like tellurides it did worse than assuming none. Other temperatures are unchecked, and many such glasses soften or crystallise below 600 K.", "numerical_tests": "In tests on about ten chalcogenide cells, another k-point moved the value at 300 K by up to 4%, and the recommended 500 eV by about 1% at most. Leaving out the Born charges' forces lowered it by 2 to 6%. VASP's force constants, with our own sum, gave 7% more in one cell. Twice the atoms moved GeSe₂'s by −1 ± 3%.", "at_300_k_w_per_m_k": 0.15, "its_standard_error_over_the_cells": 0.002, "by_cell_at_300_k_w_per_m_k": {"1": 0.15, "2": 0.15, "3": 0.15, "4": 0.142, "5": 0.15, "6": 0.158}, "thermal_diffusivity_at_300_k_mm2_per_s": 0.115, "by_temperature_w_per_m_k": {"100 K": 0.136, "150 K": 0.144, "200 K": 0.147, "250 K": 0.149, "300 K": 0.15, "400 K": 0.151, "500 K": 0.151, "600 K": 0.152}}, "minimum_thermal_conductivity": {"method": "Cahill and Pohl's formula, for comparison, with the speeds of sound from Voigt's averages of VASP's r²SCAN+rVV10 elastic constants. For those a learned potential proposed how the ions follow a strain.", "known_error": "It reads high. For about 35 chalcogenides, the value at 300 K was a median 1.3 times the measured one, and 1.1 to 2.1 for eight in ten. Such cells' Young's moduli average about 14% under the measured ones, so the speeds are probably a little low.", "longitudinal_and_transverse_speeds_km_per_s": [2.39, 1.3], "at_300_k_w_per_m_k": 0.28, "at_high_temperature_w_per_m_k": 0.29}, "thermodynamics": {"method": "Our harmonic sums over the same r²SCAN+rVV10 modes of our DFT code, at constant volume.", "known_error": "They weren't checked against measurements. They leave out anharmonicity, expansion, the glass transition and the configurational entropy.", "heat_capacity_j_per_g_k": {"100 K": 0.205, "150 K": 0.242, "200 K": 0.259, "250 K": 0.269, "300 K": 0.274, "400 K": 0.28, "500 K": 0.283, "600 K": 0.284}, "vibrational_entropy_at_300_k_j_per_k_and_mole_of_atoms": 42.0, "zero_point_energy_mev_per_atom": 25.5}, "vibrations": {"method": "Our sums over the same harmonic r²SCAN+rVV10 modes and Allen–Feldman diffusivities of our DFT code, with the cells pooled. A participation ratio is 1 where all atoms share a mode's energy equally.", "known_error": "They weren't checked against measurements. In four cells of various glasses, VASP's wavenumbers agreed within about 5 cm⁻¹ (root mean square). So small a cell describes the lowest band poorly, and overstates a localised mode's participation ratio.", "columns": ["per cent of the modes", "their mean diffusivity in mm²/s", "per cent of the conductivity at 300 K", "their mean participation ratio at Γ", "per cent of the infrared intensity at Γ, by the Born charges of cells 1, 2, 3 and 6"], "by_wavenumber_per_cm": {"0 to 20": [2.2, 0.527, 10.7, 0.31, 0.3], "20 to 40": [8.3, 0.302, 23.0, 0.42, 1.4], "40 to 60": [11.3, 0.211, 21.7, 0.43, 2.3], "60 to 80": [12.1, 0.158, 17.3, 0.45, 4.1], "80 to 100": [10.9, 0.119, 11.7, 0.43, 4.7], "100 to 120": [7.3, 0.081, 5.3, 0.35, 5.1], "120 to 140": [4.4, 0.041, 1.6, 0.21, 4.8], "140 to 160": [5.4, 0.028, 1.3, 0.16, 6.7], "160 to 180": [5.5, 0.027, 1.3, 0.16, 9.1], "180 to 200": [5.6, 0.023, 1.1, 0.14, 9.8], "200 to 220": [4.9, 0.022, 0.9, 0.11, 9.4], "220 to 240": [4.6, 0.024, 0.9, 0.12, 11.7], "240 to 260": [5.7, 0.032, 1.5, 0.14, 12.5], "260 to 280": [5.2, 0.024, 1.0, 0.12, 8.9], "280 to 300": [4.7, 0.016, 0.6, 0.1, 6.2], "300 to 320": [1.8, 0.009, 0.1, 0.07, 3.1]}}, "dielectric_response": {"method": "Perturbation theory in r²SCAN+rVV10 by our DFT code, on one shifted k-point, with the ions' part from the harmonic modes at Γ. One soft mode can dominate that part in a cell, so these are medians over cells 1, 2, 3 and 6.", "known_error": "These weren't checked against measurements, and defect levels in a quenched cell's gap can inflate them. In 99 chalcogenide cells the electronic constant was a median 6% above that of a method in VASP, and the static one 9%. In cells 2, 3 and 6, the program warned that the k-points may be too few for this response.", "electronic_dielectric_constant": 10.0, "static_dielectric_constant": 17.2, "mean_born_charges_e": {"Ge": 2.24, "Se": -1.68, "Te": -0.95}}, "run_times": ["r²SCAN+rVV10 relaxation, perturbation theory with a field and Allen–Feldman sums in our DFT code, 4 runs (100 atoms): 1,092 to 1,307 s each on 16 vCPUs (AMD EPYC).", "r²SCAN+rVV10 relaxation, perturbation theory and Allen–Feldman sums in our DFT code, 2 runs (100 atoms): 1,021 to 1,204 s each on 16 vCPUs (AMD EPYC)."]}